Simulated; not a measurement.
{"formula": "K2HgS2", "space_group": "Pbcm", "property": "band gap under pressure", "method": {"name": "r²SCAN+rVV10, from cells of slightly less and more volume with the shape and atoms relaxed, at 0 K", "program": "dft", "known_error": "In our tests of r²SCAN on nine mostly stiff crystals without moments, the gap's dE/d ln V was on average 1.0 eV from the measured one and its dE/dP 7 meV per GPa, though a soft crystal's error per GPa can be many times that."}, "notes": ["The slopes leave out spin–orbit coupling, which can change them.", "The remaining notes are on the crystal's structure and ground state.", "The gap in r²SCAN+rVV10 is typically 20 to 30% too narrow, by our tests."], "caution": "Some of these results are doubtful; see the notes after them.", "values": {"gap_slope_with_pressure_meV_per_GPa": 7.8, "gap_slope_with_log_volume_eV": -0.14, "least_direct_gap_slope_with_log_volume_eV": -0.14, "hydrostatic_bulk_modulus_GPa": 18.4}, "structure": {"cell": {"a": 10.752, "b": 8.008, "c": 6.903}, "sites": [["K", "4c", 0.1062, 0.25, 0], ["K", "4d", 0.3869, 0.0466, 0.25], ["Hg", "4d", 0.2134, 0.6626, 0.25], ["S", "4d", 0.1065, 0.9153, 0.25], ["S", "4d", 0.3364, 0.4237, 0.25]], "relaxed_in": "r²SCAN+rVV10", "starting_structure": "a calculated one from the Materials Project"}, "ground_state": {"method": "r²SCAN+rVV10", "program": "dft", "energy_above_hull_meV_per_atom": 0, "band_gap_eV": 2.48, "band_gap_with_spin_orbit_eV": 2.49, "magnetic_order": "none"}, "notes_on_the_results": {"notes": ["With 2% less and more volume (steps of 0.02 in ln V), and the shape and atoms relaxed, the pressure changes by +0.39 and −0.34 GPa, which is a bulk modulus of 18.4 GPa. Each 1% of volume changes a by 0.19%, b by 0.14% and c by 0.67%.", "The r²SCAN+rVV10 gap changes by +3 meV when squeezed and by −3 meV when stretched, so dE/d ln V is −0.14 eV and dE/dP is 7.8 meV per GPa.", "The gap stays direct, so the least direct gap has nearly the same slope.", "A slope of under 1 eV in the volume is within the method's error, so even its sign is unsure."]}, "run_times": {"this_property": ["r²SCAN+rVV10 relaxation in a fixed cell, 6 runs (20 atoms, 72 k-points): from 11 s (1 step) to 25 s (4 steps) on 16 vCPUs (AMD EPYC), summing to 1.8 min.", "r²SCAN+rVV10 single point with band energies, 3 runs (20 atoms, 24 k-points, bands at 33 k-points): 11 to 13 s each on 16 vCPUs (AMD EPYC), summing to 35 s.", "Together these used 38 vCPU-minutes."]}}